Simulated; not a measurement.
{"formula": "Na5CoO2(CO3)", "space_group": "P2", "property": "orbital make-up of the electronic states", "method": {"name": "r²SCAN+U (U = 2.3 eV on Co), with Löwdin's projections of the states", "program": "our DFT code", "known_error": "In our tests on eleven compounds of Cr to Ni, VASP's U, which acts on other orbitals than our DFT code's, gave the d states 1 to 9 points more of the valence edge, in one made the lowest empty state another band's, and moved the d states' centre up by up to 0.4 eV and the anion's p down by up to 0.6 in the five where those were compared, while another choice of orbitals often changes a share by 10 to 60% of itself."}, "notes": ["Our DFT code projects the states on free atoms' orbitals, made orthogonal by Löwdin's method, and our own script averages over energy, so counts and shares are approximate.", "A shell's centre is the mean energy of the middle 80% of its filled states, over all its element's atoms, and its marks are the means around their 10% and 90% points. Its count includes its share of the bonds, so a formally empty shell has one too.", "What a shell has below the lowest energy that is counted, as in the 2s bands of N, O and F, is left out, so its count can be short.", "Energies are from the valence-band top, and states are counted down to −12 eV. A shell may have gaps between its marks, so its centre is a mean and needn't be a level. Weight in a distant band can pull a mark far out, and the centre too.", "The U lowers the filled states of the shell that it acts on and raises the empty ones, so these figures depend on its size.", "The shares of the highest filled and the lowest empty state are means over any states that are degenerate with them. Those within 0.3 eV can differ, since a flatter band nearby can outweigh that state.", "The remaining notes are on the crystal's structure and ground state.", "In our tests on oxides, the gap in r²SCAN with a U missed measured ones by 0.5 eV on average, and was about as often too wide as too narrow.", "r²SCAN+U can choose the wrong magnetic order, or give one to a crystal that really has none.", "With a U, an order of the d orbitals can distort a crystal far more than it really does."], "caution": "Some of these results are doubtful; see the notes after them.", "structure": {"cell": {"a": 4.495, "b": 4.768, "c": 8.398, "beta": 94.12}, "sites": [["Na", "1a", 0, 0, 0], ["Na", "2e", 0.0072, 0.5384, 0.7275], ["Na", "2e", 0.4782, 0.0298, 0.2501], ["Co", "1b", 0, 0.0419, 0.5], ["C", "1c", 0.5, 0.4876, 0], ["O", "1c", 0.5, 0.2184, 0], ["O", "2e", 0.0199, 0.0425, 0.7123], ["O", "2e", 0.3653, 0.6216, 0.1074]], "relaxed_in": "r²SCAN+U (U = 2.3 eV on Co)", "starting_structure": "a calculated one from the Materials Project"}, "values": {"filled_shells": {"Co 3d": {"electrons_per_atom": 7.5, "centre_eV": -1.7, "lower_mark_eV": -4.3, "upper_mark_eV": -0.1}, "C 2p": {"electrons_per_atom": 1.4, "centre_eV": -7.22, "lower_mark_eV": -7.4, "upper_mark_eV": -7.1}, "O 2p": {"electrons_per_atom": 5.0, "centre_eV": -3.33, "lower_mark_eV": -7.5, "upper_mark_eV": -1.3}}, "shares_within_0.3_eV_of_the_valence_band_top_percent": {"Co 3d": 75, "O 2p": 13, "the rest": 12}, "shares_within_0.3_eV_of_the_conduction_band_bottom_percent": {"O 2p": 16, "Co 3d": 3, "C 2p": 1, "the rest": 80}, "shares_of_the_highest_filled_state_percent": {"Co 3d": 62, "O 2p": 12, "the rest": 25}, "shares_of_the_lowest_empty_state_percent": {"O 2p": 17, "C 2p": 1, "the rest": 81}}, "ground_state": {"method": "r²SCAN+U", "program": "our DFT code", "energy_above_hull_meV_per_atom": 37, "magnetic_order": "antiferromagnetic"}, "notes_on_the_results": {"notes": ["The rest of the states lies in shells that aren't named, such as most elements' outer s, or in no orbital, as between the atoms. At the conduction-band bottom it is so large that the named shells are a poor description. Most metals' empty p shells aren't projected on, so their neighbours' counts and shares take in part of that weight.", "The remaining notes are on the crystal's structure and ground state.", "The crystal's relaxation began in space group Pmm2 with 12 atoms in the primitive cell, and didn't keep that symmetry.", "The lowest calculated mixture of competing phases rests on the fitted energy of Co, with which that metal's compounds are usually off by 0.1 eV for each of its atoms, and seldom by over 0.3. Alloys and other metal-rich compounds of Co are left out in r²SCAN+U, and one of them might lower the mixture.", "The electrons with a U may settle in several states, and this is the lowest that a search found in this cell."]}, "run_times": {"this_property": ["Our DFT code, r²SCAN+U single point with density of states (24 atoms, 48 k-points, 567-point k-mesh for the density of states, spin-polarised): 1.9 min on 16 vCPUs (Intel Xeon)."]}}